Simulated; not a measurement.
{"reaction": "BMe2(SiCl3) → BMe2 + SiCl3", "what": "Loss of SiCl3 from dimethyl(trichlorosilyl)borane as a radical, in the gas", "ligands": {"Me": "methyl", "SiCl3": "trichlorosilyl"}, "about": "Each species is calculated as one uncharged molecule in vacuum, in its lowest form found, whatever its form in a real solid, liquid or vapour. Molecules are chosen to fill series, and some have never been made.", "series": ["Loss of SiCl3 from MMe2(SiCl3) as a radical, in the gas", "Loss of X from BMe2X as a radical, in the gas"], "method": {"program": "The DFT code, in Gaussian basis sets, with all electrons and scalar relativity (X2C).", "structures": "Shapes, conformers and spins were searched with the learned potential OrbMol-v2. The lowest few of each spin were then relaxed in PBE0-D3(BJ), which also gave the harmonic vibrations. That used x2c-TZVPPall on C and H, and the energies' basis on other atoms.", "energies": "Single points on those structures, each with a search for lower electronic states, in x2c-TZVPPall (quadruple zeta from K on) with added diffuse functions, and with no counterpoise correction. Open shells are unrestricted, and so is a singlet where that lowers it. Each species has the spin that is lowest in ωB97M-V, which is the main method. ωB97M(2) is a double hybrid.", "CCSD(T)": "On restricted Hartree–Fock orbitals, in x2c-TZVPPall, plus MP2's change on going to x2c-QZVPPall with added diffuse functions. Hf to Hg instead have cc-pwCVTZ-PP and cc-pwCVQZ-PP, with core potentials. The valence is correlated, with any shells just under it, and the rest is frozen. It isn't extrapolated to a complete basis.", "thermal_terms": "An ideal gas at 1 bar, of rigid rotors with PBE0-D3(BJ)'s unscaled harmonic vibrations. The entropy of modes under about 100 cm⁻¹ is damped by Grimme's formula. Only one conformer counts, so entropies and free energies of floppy molecules are rough. All the methods share these terms, and the spin–orbit shift.", "charges_and_bond_orders": "Intrinsic charges and spin populations come from the DFT code's own form of intrinsic atomic orbitals, and bond orders are Wiberg–Mayer indices in similar orbitals.", "spin_orbit_coupling": "Only degenerate radicals' first-order lowering is counted, from their PBE0 orbitals, or for a free atom from the DFT code's built-in PBE atom."}, "check_against_measurements": "This reaction counts as unchecked, as the check had too few cases like it. On 36 measured main-group bond enthalpies (nearly all to H, halogens or alkyls, and none of them to Ga or In), ωB97M-V is off by a mean of 10 kJ/mol (3.1%), and passes the marks that were set beforehand.", "check_of_the_search": "Of 139 random reactions that were searched again, with 2.5 times the effort and other random starts, 0 of 263 species and 2 of 32 saddles came out over 4 kJ/mol lower. The largest fall in a barrier was 41 kJ/mol (13%). The reaction enthalpies moved by a mean of 0.1 kJ/mol (0.04%). That leaves out 1 whose repeat hadn't ended.", "products_less_reactants": {"enthalpy_at_298_K_kJ_per_mol": {"ωB97M-V": 380.0, "PBE0-D3(BJ)": 358.9, "r²SCAN-D4": 340.9, "ωB97M(2)": 377.1, "CCSD(T)": 373.8}, "agreement": "The 5 values agree on its sign. They span 39 kJ/mol, or 10% of ωB97M-V's.", "its_parts_kJ_per_mol": {"ωB97M-V electronic energy": 389.6, "spin–orbit shift": 0.0, "PBE0-D3(BJ) zero-point energy": -10.3, "heating to 298 K": 0.7}, "PBE0-D3(BJ)_entropy_at_298_K_J_per_mol_K": 180, "ωB97M-V_Gibbs_energy_at_1_bar_kJ_per_mol": {"298 K": 326, "500 K": 288, "700 K": 250}, "D3(BJ)_dispersion's_part_of_PBE0's_value_kJ_per_mol": 13.5}, "the_broken_bond_in_PBE0-D3(BJ)": {"ligand": "SiCl3", "distances_Å": {"B–Si": 2.021}, "bond_order": 0.88, "relaxed_force_constant_N_per_m": 200, "ligand's_intrinsic_charge_e": 0.05, "ligand's_Bader_charge_e": 0.35, "electronic_energy_to_part_the_unrelaxed_fragments_kJ_per_mol": 372, "their_relaxation_afterwards_kJ_per_mol": {"the rest": -2, "the ligand": -2}}, "ceilings_on_the_rate": {"method": "A rough ceiling, as no path was searched: the equilibrium constant, times the rate at which the two products would rejoin if every collision of hard spheres 5 Å across did so, and at most kT/h. A barrier to rejoining, a change of spin or the need to line up makes the real rate lower, perhaps by powers of ten. It's the forward rate alone, in the high-pressure limit, so a small molecule at a reactor's pressure can be far slower, and a surface far faster. The rates aren't checked against measurements, and an error of 10 kJ/mol changes one 8-fold at 300 °C. The methods share their entropies, whose error can be tenfold too, and isn't in the spread.", "200 °C": {"log10_of_the_rate_per_s": {"ωB97M-V": -22.5, "PBE0-D3(BJ)": -20.2, "r²SCAN-D4": -18.2, "ωB97M(2)": -22.2, "CCSD(T)": -21.9}, "spread_across_methods_in_powers_of_ten": 4.3, "in_ωB97M-V": {"set_by": "the products' parting", "ΔH_kJ_per_mol": 378, "log10_of_the_prefactor_of_exp(−ΔH/RT)_per_s": 19.2}}, "300 °C": {"log10_of_the_rate_per_s": {"ωB97M-V": -15.2, "PBE0-D3(BJ)": -13.3, "r²SCAN-D4": -11.6, "ωB97M(2)": -14.9, "CCSD(T)": -14.6}, "spread_across_methods_in_powers_of_ten": 3.6, "in_ωB97M-V": {"set_by": "the products' parting", "ΔH_kJ_per_mol": 377, "log10_of_the_prefactor_of_exp(−ΔH/RT)_per_s": 19.1}}, "400 °C": {"log10_of_the_rate_per_s": {"ωB97M-V": -10.1, "PBE0-D3(BJ)": -8.4, "r²SCAN-D4": -7.0, "ωB97M(2)": -9.8, "CCSD(T)": -9.6}, "spread_across_methods_in_powers_of_ten": 3.0, "in_ωB97M-V": {"set_by": "the products' parting", "ΔH_kJ_per_mol": 376, "log10_of_the_prefactor_of_exp(−ΔH/RT)_per_s": 19.1}}}, "species": [{"species": "BMe2(SiCl3)", "name": "dimethyl(trichlorosilyl)borane", "formula": "C2H6BCl3Si", "spin": "singlet", "starts_relaxed": {"by the learned potential": 16, "by DFT, until clearly higher": 1}, "in_PBE0-D3(BJ)": {"bonds_to_the_centre": [{"ligand": "Me", "count": 2, "distances_Å": {"B–C": 1.553}, "bond_order": 1.07, "relaxed_force_constant_N_per_m": 377, "ligand's_intrinsic_charge_e": -0.08}, {"ligand": "SiCl3", "count": 1, "distances_Å": {"B–Si": 2.021}, "bond_order": 0.88, "relaxed_force_constant_N_per_m": 200, "ligand's_intrinsic_charge_e": 0.05}], "angles_degrees": {"C–B–C": [124], "C–B–Si": [117, 119]}, "centre's_charge_e": {"intrinsic": 0.11, "Bader": 0.92}, "dipole_moment_D": 2.81, "highest_filled_level_eV": -8.06, "orbital_gap_eV": 6.04, "zero_point_energy_kJ_per_mol": 216.7, "entropy_at_298_K_J_per_mol_K": 432, "strongest_harmonic_infrared_bands_[cm⁻¹,km/mol]": [[566, 113], [575, 94], [583, 153], [1105, 69], [1322, 101]], "atoms_Å": "B 0.000 0.000 0.000; C -0.235 -1.327 -0.772; H -1.286 -1.517 -1.003; H 0.377 -1.472 -1.663; H 0.074 -2.116 -0.067; C -1.090 0.699 0.855; H -1.482 1.507 0.216; H -0.714 1.200 1.749; H -1.937 0.059 1.108; Cl 1.896 1.791 -2.014; Si 1.819 0.860 -0.183; Cl 2.234 2.272 1.245; Cl 3.327 -0.530 -0.122"}}, {"species": "BMe2", "name": "dimethylboron", "formula": "C2H6B", "spin": "doublet", "⟨S²⟩_in_ωB97M-V": 0.751, "starts_relaxed": {"by the learned potential": 16, "by DFT, until clearly higher": 1}, "in_PBE0-D3(BJ)": {"bonds_to_the_centre": [{"ligand": "Me", "count": 2, "distances_Å": {"B–C": 1.544}, "bond_order": 1.09, "relaxed_force_constant_N_per_m": 382, "ligand's_intrinsic_charge_e": -0.12}], "angles_degrees": {"C–B–C": [129]}, "centre's_charge_e": {"intrinsic": 0.25, "Bader": 1.37}, "centre's_intrinsic_spin_population": 0.91, "dipole_moment_D": 1.06, "highest_filled_level_eV": -4.94, "orbital_gap_eV": 4.09, "zero_point_energy_kJ_per_mol": 193.3, "entropy_at_298_K_J_per_mol_K": 291, "strongest_harmonic_infrared_bands_[cm⁻¹,km/mol]": [[1009, 20], [1174, 29], [1328, 125], [1450, 16], [3056, 39]], "atoms_Å": "B 0.000 0.000 0.000; C -0.591 -1.391 -0.316; H -1.678 -1.278 -0.183; H -0.285 -2.186 0.365; H -0.435 -1.714 -1.353; C 0.295 1.178 -0.953; H -0.325 1.179 -1.859; H 1.333 1.023 -1.287; H 0.269 2.165 -0.491"}}, {"species": "SiCl3", "name": "trichlorosilyl radical", "formula": "Cl3Si", "smiles": "Cl[Si](Cl)Cl", "spin": "doublet", "⟨S²⟩_in_ωB97M-V": 0.752}], "run_times": ["search over shapes, conformers and spins, with the learned potential OrbMol-v2, 3 runs (4 to 13 atoms): 11 to 34 s each on 4 vCPUs (AMD EPYC).", "PBE0-D3(BJ) relaxations and vibrations, in the DFT code (13 atoms): 119 s on 8 vCPUs (AMD EPYC).", "single points in four functionals, with PBE0's charges and bond orders, in the DFT code (13 atoms): 80 s on 8 vCPUs (AMD EPYC).", "PBE0-D3(BJ) relaxations and vibrations, in the DFT code, 2 runs (4 to 9 atoms): 55 to 72 s each on 4 vCPUs (AMD EPYC).", "single points in four functionals, with PBE0's charges and bond orders, in the DFT code, 2 runs (4 to 9 atoms): 17 to 56 s each on 4 vCPUs (AMD EPYC).", "CCSD(T) in a triple-zeta basis, and MP2 in a quadruple-zeta one, in the DFT code (13 atoms): 94 s on 16 vCPUs (AMD EPYC).", "CCSD(T) in a triple-zeta basis, and MP2 in a quadruple-zeta one, in the DFT code, 2 runs (4 to 9 atoms): 16 to 32 s each on 8 vCPUs (AMD EPYC).", "PBE0-D3(BJ) single points of the two unrelaxed fragments, in the DFT code (9 atoms): 6 s on 4 vCPUs (AMD EPYC)."]}